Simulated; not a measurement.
{"formula": "Cs2RbCuF6", "space_group": "Fm-3m", "property": "relaxed structure and formation energy", "method": {"name": "r²SCAN", "program": "dft", "known_error": "On oxides and halides in our tests, it missed measured formation enthalpies by 0.07 eV per atom and volumes by 1% on average. Its competing phases and elements may have used any of our builds. Put on one zero, their energies agreed within 0.13 meV per atom in nine of ten, but about one magnetic run in fifty ended in another state."}, "notes": ["A learned potential took the relaxation's first steps, and DFT finished it. No distortion of lower symmetry was looked for, except any that an order of spins or orbitals brings, so the crystal may be unstable against one.", "The hull is built from a list of measured and predicted phases of these elements, in the same method. Most of those were relaxed by a learned potential and then loosely by DFT, which in a few left the potential's cell as it was.", "In our tests the cohesive energies of 22 transition metals missed by 0.4 eV per atom on average, and a compound carries its elements' errors in proportion.", "The formation energy is relative to bcc Cs, bcc Rb, fcc Cu and F₂ molecules.", "Our list of phases has no other structure of this formula, so none was compared.", "The relaxed crystal is itself among the listed phases, one from the Materials Project.", "Its gap is called direct or indirect in the zone of the magnetic cell, which is twice as large as the crystal's primitive cell and folds its bands.", "r²SCAN can choose the wrong magnetic order, or give one to a crystal that really has none."], "caution": "Some of these results are doubtful; see the notes after them.", "structure": {"cell": {"a": 9.117}, "sites": [["Cs", "8c", 0.25, 0.25, 0.25], ["Rb", "4a", 0, 0, 0], ["Cu", "4b", 0.5, 0.5, 0.5], ["F", "24e", 0.2918, 0, 0]], "relaxed_in": "r²SCAN", "before_relaxation": {"source": "a calculated one from the Materials Project", "space_group": "Fm-3m", "cell": {"a": 9.268}, "sites": [["Cs", "8c", 0.25, 0.25, 0.25], ["Rb", "4a", 0, 0, 0], ["Cu", "4b", 0.5, 0.5, 0.5], ["F", "24e", 0.2907, 0, 0]]}}, "values": {"formation_energy_eV_per_atom": -2.579, "energy_above_hull_meV_per_atom": 0, "cohesive_energy_eV_per_atom": 3.71, "band_gap_eV": 2.33, "gap_is_direct": true, "least_direct_gap_eV": 2.33, "density_g_per_cm3": 4.64, "volume_Å3_per_atom": 18.94, "magnetic_order": "antiferromagnetic", "kind_of_order_is_decided_in_this_method": true, "net_moment_μB_per_formula_unit": 0.0, "dimensions_of_bonding": 3, "is_polar": false, "nearest_neighbours_Å": {"Cu–F": 1.9, "Rb–F": 2.66, "Cs–F": 3.25}, "neighbours": {"Cs": "12 F at 3.25 Å [distorted CsF₁₂ cuboctahedron]", "Rb": "6 F at 2.66 Å [RbF₆ octahedron]", "Cu": "6 F at 1.90 Å [CuF₆ octahedron]", "F": "1 Cu at 1.90 Å, 1 Rb at 2.66 Å and 4 Cs at 3.25 Å"}, "shortest_distances_of_other_pairs_Å": {"Cs–Rb": 3.95, "Cs–Cu": 3.95}, "lowest_mixture_of_other_formulas": [{"formula": "Cs3CuF6", "space_group": "P-1", "share_of_atoms": 0.667, "formation_energy_eV_per_atom": -2.551, "structure_is_from": "Alexandria"}, {"formula": "Rb3CuF6", "space_group": "I4/m", "share_of_atoms": 0.333, "formation_energy_eV_per_atom": -2.548, "structure_is_from": "Alexandria"}], "energy_above_that_mixture_meV_per_atom": -29}, "notes_on_the_results": {"notes": ["Without a U, the gap in r²SCAN of a compound with moments on an open d shell can be several times too narrow."]}, "run_times": {"relaxation_and_ground_state": ["The learned potential PET-MAD, first guess at the structure, which DFT may not use (10 atoms): 21 s on 4 vCPUs (Intel Xeon).", "r²SCAN single point, 7 runs: from 6 s (10 atoms, 3×3×3 k-mesh, light settings) to 20 s (20 atoms, 32 k-points, spin-polarised, light settings) on 4 vCPUs (Intel Xeon), summing to 89 s.", "r²SCAN single point (20 atoms, 108 k-points, spin-polarised): 14 s on 16 vCPUs (Intel Xeon).", "r²SCAN relaxation (10 atoms, 4×4×4 k-mesh, spin-polarised, 4 steps): 19 s on 4 vCPUs (Intel Xeon).", "r²SCAN single point with band energies, 2 runs (20 atoms, 108 k-points, spin-polarised): 25 s (bands at 40 k-points) and 31 s (bands at 46 k-points) on 16 vCPUs (Intel Xeon).", "Together these used 27 vCPU-minutes."]}}